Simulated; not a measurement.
{"formula": "CaLaAgFeO6", "space_group": "Pc", "property": "magnetic ground state among collinear orders", "method": {"name": "r²SCAN+U (U = 2.5 eV on Fe)", "program": "dft", "known_error": "On oxides and halides with a U in our tests, it told rightly whether a magnet has a net moment or is an antiferromagnet in 158 of 184, missed measured ordered moments by 0.3 μB on average, and gave an order to 10 of 11 that really have none. Its competing phases and elements may have used any of our builds. Put on one zero, their energies agreed within 0.13 meV per atom in nine of ten, but about one magnetic run in fifty ended in another state."}, "notes": ["The moments are spins alone, and a site's is that within a sphere whose radius is about 0.4 of its atom's shortest bond.", "A label such as O2 counts that element's sites, in the structure's order.", "In our tests on oxides, the gap in r²SCAN with a U missed measured ones by 0.5 eV on average, and was about as often too wide as too narrow."], "caution": "Some of these results are doubtful; see the notes after them.", "values": {"magnetic_order": "antiferromagnetic", "kind_of_order_is_decided_in_this_method": true, "net_moment_μB_per_formula_unit": 0.0, "site_moments_μB": {"Fe": [3.15, -3.15], "O2": [0.06, -0.06], "O3": [0.09, -0.09], "O4": [0.04, -0.04], "O5": [0.06, -0.06]}, "list_of_orders": [{"order": "the ground state's order (spins opposed in none of the Fe–Fe pairs at 5.30 Å, all at 5.37 Å, none at 5.83 Å and none at 6.32 Å)", "energy_meV_per_magnetic_atom": -8.9}, {"order": "spins opposed in none of the Fe–Fe pairs at 5.30 Å, all at 5.37 Å, all at 5.83 Å and all at 6.32 Å", "energy_meV_per_magnetic_atom": -8.7}, {"order": "spins opposed in half of the Fe–Fe pairs at 5.30 Å, half at 5.37 Å, half at 5.83 Å and all at 6.32 Å", "energy_meV_per_magnetic_atom": -7.6}, {"order": "spins opposed in all of the Fe–Fe pairs at 5.30 Å, all at 5.37 Å, all at 5.83 Å and none at 6.32 Å", "energy_meV_per_magnetic_atom": -7.4}, {"order": "parallel spins", "energy_meV_per_magnetic_atom": 0}]}, "structure": {"cell": {"a": 5.464, "b": 6.32, "c": 9.295, "beta": 127.08}, "sites": [["Ag", "2a", 0, 0.2298, 0], ["Ca", "2a", 0.2656, 0.1642, 0.7504], ["La", "2a", 0.7301, 0.3484, 0.2519], ["Fe", "2a", 0.4927, 0.2127, 0.5092], ["O", "2a", 0.1526, 0.2025, 0.2601], ["O", "2a", 0.2756, 0.389, 0.5472], ["O", "2a", 0.37, 0.0582, 0.0564], ["O", "2a", 0.6566, 0.4113, 0.9512], ["O", "2a", 0.7353, 0.1038, 0.459], ["O", "2a", 0.8583, 0.276, 0.7453]], "relaxed_in": "r²SCAN+U (U = 2.5 eV on Fe)", "starting_structure": "a calculated one from the Materials Project"}, "ground_state": {"method": "r²SCAN+U", "program": "dft", "energy_above_hull_meV_per_atom": 81}, "notes_on_the_results": {"notes": ["By their coarse meshes of k-points, the list's energies can be several meV off.", "Spins are parallel out to 5.30 Å, and opposed in all of the Fe–Fe pairs at 5.37 Å and in all at 5.46 Å. The spins form alternating (1 0 −2) layers, 4.4 Å apart.", "This is the lowest state found from 18 collinear starts. The list's distances and energies, per Fe, are from rougher runs with fewer k-points, on the structure relaxed from parallel spins. With the full k-points, and relaxed only where that promised a gain, this state lies 9.0 meV per Fe below parallel spins. Relaxing this order promised next to no gain, so its structure is the one to which the parallel start relaxed. The list leaves out further states, from −6.7 up.", "The electrons with a U may settle in several states, and this is the lowest that a search found in this cell."]}}